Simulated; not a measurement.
{"property": "binding energies and charge levels of a defect pair", "host": "wurtzite ZnO", "formula": "ZnO", "space_group": "P6_3mc", "defect": "a vacancy of O next to a vacancy of O", "symbol": "v_O–v_O", "method": "The defects' values and the gaps are calculated by DFT, and not measured. The main ones are the hybrid HSE06's, with PBE0's and r²SCAN's beside them where those were obtained. The program is the DFT code, a plane-wave PAW code, at 420 eV, with one mean-value k-point in each supercell. In every functional the cell is held at r²SCAN's lattice, and the host's sites and the distances between them are r²SCAN's. At each charge r²SCAN relaxed many starts in the small cell (sites, bonds made or broken, spins and random moves), and the best of those in the main cell. HSE06 then relaxed the best few at the charges that might be stable, with further starts where a carrier might settle on one atom. PBE0, whose gap is wider, relaxed HSE06's lowest states again. Charged cells have Kumagai and Oba's correction (Phys. Rev. B 89, 195205), by our own code, with the static permittivity. Band edges are the perfect crystal's in the same functional, a hybrid's from a coarse mesh plus r²SCAN's change to a fine one, and they aren't shifted to the measured gap. As a check of the size, r²SCAN's lowest structures were relaxed again in the large cell. There is no spin–orbit coupling, dispersion term or vibrational energy. Each run's spin is collinear and fixed. Open shells with no net spin were tried only on dangling bonds in a covalent crystal, or where some moments had turned over by themselves. Holes on separate anions were mostly tried only with parallel spins, so their net spin is undecided.", "known_error": "Against 60 measured levels of pairs, most of them in Si and none a deep one in an oxide, this method's HSE06 missed by 0.09 eV on average and by at most 0.42, so close levels or spins may be in the wrong order, and 14 of the 60 came out metastable or at or beyond a band's edge. Against 18 measured binding energies HSE06 missed by 0.21 eV on average and by at most 0.74, nearly always binding too strongly. Other functionals' values weren't checked against measurements. Levels in wide-gap oxides and nitrides are probably less sure, since they move with the share of exact exchange. The large cell moved about 95% of r²SCAN's levels and bindings by 0.09 eV or less, though it tends to move a layered host's further. Searching 61 defects again, with three times the random moves, found a lower state in HSE06 for 5 of them, by 0.2 to 0.5 eV, and at 7 of 183 stable charges.", "definitions": "The two parts are nearest neighbours of their kinds of site, and an interstitial lies beside its partner or on an atom beside it. A binding energy is the separate parts' energy less the pair's, so it's positive where they attract. At a fixed charge the parts share it in the cheapest way that their counted states allow, which may leave a hole (h⁺) or an electron (e⁻) to the crystal. At a given Fermi level each has its own stable charge, and electrons come and go at that level. A neutral defect is the lowest of its neutral state and its charged ones with their carriers given to the crystal, at the band's edge or self-trapped. Each charge has the lowest sites, shape and spin that were found for it, so a level may join states on unlike sites. Levels are thermodynamic. Stable charges, structures and unlabelled values are HSE06's. A level at or just beyond an edge is of a localised state, and may lie inside the real gap, above all where HSE06's is too narrow. Another functional's values are for the same charges, from its own valence band, and may lie outside its own gap. They're left out where no such state was obtained in it, or its lowest isn't counted. A state isn't counted if a carrier has over 30% of its weight spread on the far half of the atoms, so shallow, hydrogen-like levels are missing, and such a donor or acceptor shows as charged across the gap. Nor is one in which the host breaks down at an extreme charge, by joining its anions with more holes than the parts bring or by further atoms leaving their sites, though most that have a milder charge's shape do count, as do most pairs with v_O at +2. Such states weren't searched in full. A state's energy is its cell's less the perfect cell's, with its electrons exchanged at the valence band's top and no reservoir for its atoms. Its nearest atoms are in Å from its middle. An atom's moment is the spin in its share of the cell, which can be a neighbour's dangling bond's. A small v is a vacancy.", "notes_with_values_in_HSE06_unless_they_name_another_method": ["Some of these results are doubtful; see the notes after them."], "band_gap_eV": {"HSE06": 2.53, "PBE0": 3.21, "r2SCAN": 1.24}, "binding_energies": {"at_fixed_charge": [{"reaction": "v_O(+2) + v_O(+2) → v_O–v_O(+4)", "binding_eV": {"HSE06": -1.5, "PBE0": -1.51, "r2SCAN": -1.45, "r2SCAN_in_the_large_cell": -1.51}}, {"reaction": "v_O(0) + v_O(+2) → v_O–v_O(+2)", "binding_eV": {"HSE06": 0.28, "PBE0": 0.28, "r2SCAN": 0.26, "r2SCAN_in_the_large_cell": 0.21}}, {"reaction": "v_O(0) + v_O(0) → v_O–v_O(0)", "binding_eV": {"HSE06": -0.05, "PBE0": -0.05, "r2SCAN": -0.07, "r2SCAN_in_the_large_cell": -0.05}}], "by_fermi_level_in_HSE06": [{"fermi_level": "the valence band's top", "reaction": "v_O(+2) + v_O(+2) → v_O–v_O(+4)", "binding_eV": {"HSE06": -1.5}}, {"fermi_level": "mid-gap", "reaction": "v_O(+2) + v_O(+2) + 2 e⁻ → v_O–v_O(+2)", "binding_eV": {"HSE06": -0.45}}, {"fermi_level": "the conduction band's bottom", "reaction": "v_O(0) + v_O(0) → v_O–v_O(0)", "binding_eV": {"HSE06": -0.05}}], "between_neutral_defects_in_HSE06": {"binding_eV": {"HSE06": -0.05}, "with_their_carriers_in_the_crystal": []}}, "stable_charges_in_HSE06": [4, 2, 0], "charge_transition_levels": [{"transition": "(+4/+2)", "above_valence_band_eV": {"HSE06": 0.74, "PBE0": 1.1, "r2SCAN": -0.18, "r2SCAN_in_the_large_cell": -0.2}, "below_conduction_band_in_HSE06_eV": 1.79}, {"transition": "(+2/0)", "above_valence_band_eV": {"HSE06": 1.79, "PBE0": 2.16, "r2SCAN": 0.84, "r2SCAN_in_the_large_cell": 0.8}, "below_conduction_band_in_HSE06_eV": 0.74}], "levels_of_metastable_charges_between": [{"transition": "(+4/+3)", "above_valence_band_eV": {"HSE06": 1.08, "r2SCAN": 0.14}, "below_conduction_band_in_HSE06_eV": 1.45}, {"transition": "(+3/+2)", "above_valence_band_eV": {"HSE06": 0.4, "r2SCAN": -0.51}, "below_conduction_band_in_HSE06_eV": 2.14}, {"transition": "(+2/+1)", "above_valence_band_eV": {"HSE06": 2.04, "r2SCAN": 1.1}, "below_conduction_band_in_HSE06_eV": 0.49}, {"transition": "(+1/0)", "above_valence_band_eV": {"HSE06": 1.55, "r2SCAN": 0.58}, "below_conduction_band_in_HSE06_eV": 0.98}], "parts_alone": {"v_O": {"stable_charges_in_HSE06": [2, 0], "charge_transition_levels": [{"transition": "(+2/0)", "above_valence_band_eV": {"HSE06": 1.63, "PBE0": 2.0, "r2SCAN": 0.67, "r2SCAN_in_the_large_cell": 0.66}, "below_conduction_band_in_HSE06_eV": 0.9}], "levels_of_metastable_charges_between": [{"transition": "(+2/+1)", "above_valence_band_eV": {"HSE06": 1.9, "PBE0": 2.27, "r2SCAN": 0.96, "r2SCAN_in_the_large_cell": 0.95}, "below_conduction_band_in_HSE06_eV": 0.63}, {"transition": "(+1/0)", "above_valence_band_eV": {"HSE06": 1.36, "PBE0": 1.73, "r2SCAN": 0.39, "r2SCAN_in_the_large_cell": 0.38}, "below_conduction_band_in_HSE06_eV": 1.17}]}}, "states": [{"method": "HSE06", "charge": 4, "stable_for_fermi_levels_eV": [0.0, 0.74], "net_spin_μB": 0, "structure": "One O lies between the sites, with 4 Zn at 1.94 to 2.22 Å. A 4-fold site of O is empty, 2.28 Å from the O. A 4-fold site of O is empty, 1.19 Å from the O. A 4-fold site of O is empty, 2.29 Å from the O.", "energy_eV": {"HSE06": 1132.185}, "of_which_Kumagai_Oba_correction_eV": 2.271, "nearest_atoms": ["O 0.28 -0.16 -0.42", "Zn -1.18 -1.17 -1.22", "Zn 0.42 1.61 -1.21", "Zn 0.66 -0.38 1.50", "Zn 2.16 -1.25 -0.86", "Zn -3.17 -0.04 1.79", "Zn -1.16 -3.51 1.77", "Zn -1.54 2.80 1.80", "Zn 2.46 2.78 1.79", "Zn 0.46 -0.26 -4.15", "O 2.25 -1.31 1.09"], "next_state_found": {"method": "HSE06", "higher_by_eV": {"HSE06": 0.1}, "net_spin_μB": 0, "structure": "A 4-fold site of O is empty. A 4-fold site of O is empty. The two empty sites are 3.21 Å apart. Of the host's other atoms, these have drawn together: Zn–Zn from 3.21 to 2.69 Å, Zn–O from 3.23 to 2.16 Å and Zn–Zn from 3.21 to 2.69 Å."}}, {"method": "HSE06", "charge": 3, "stable_for_fermi_levels_eV": null, "net_spin_μB": 1, "structure": "A 4-fold site of O is empty. A 4-fold site of O is empty. The two empty sites are 3.21 Å apart. Its largest moments, in μB, are 0.32 on Zn, 0.11 on Zn and 0.11 on Zn.", "energy_eV": {"HSE06": 1133.264}, "of_which_Kumagai_Oba_correction_eV": 1.262}, {"method": "HSE06", "charge": 2, "stable_for_fermi_levels_eV": [0.74, 1.79], "net_spin_μB": 0, "structure": "A 4-fold site of O is empty. A 4-fold site of O is empty. The two empty sites are 3.24 Å apart. Of the host's other atoms, these have drawn together: Zn–Zn from 3.24 to 2.68 Å.", "energy_eV": {"HSE06": 1133.659}, "of_which_Kumagai_Oba_correction_eV": 0.495, "nearest_atoms": ["Zn 0.60 -0.93 0.61", "Zn 1.60 1.70 0.59", "Zn 1.61 -0.01 -1.81", "Zn 3.28 -0.93 0.61", "Zn -1.62 2.29 0.77", "Zn -3.61 -1.15 0.77", "Zn -1.63 0.00 -2.52"], "next_state_found": {"method": "HSE06", "higher_by_eV": {"HSE06": 0.09}, "net_spin_μB": 0, "structure": "A 4-fold site of O is empty. A 4-fold site of O is empty. The two empty sites are 3.21 Å apart. Of the host's other atoms, these have drawn together: Zn–Zn from 3.21 to 2.66 Å."}}, {"method": "HSE06", "charge": 1, "stable_for_fermi_levels_eV": null, "net_spin_μB": 1, "structure": "A 4-fold site of O is empty. A 4-fold site of O is empty. The two empty sites are 3.24 Å apart. Its largest moments, in μB, are 0.19 on Zn, 0.16 on Zn, 0.16 on Zn and 0.10 on Zn.", "energy_eV": {"HSE06": 1135.695}, "of_which_Kumagai_Oba_correction_eV": 0.097}, {"method": "HSE06", "charge": 0, "stable_for_fermi_levels_eV": [1.79, 2.53], "net_spin_μB": 0, "structure": "A 4-fold site of O is empty. A 4-fold site of O is empty. The two empty sites are 3.21 Å apart.", "energy_eV": {"HSE06": 1137.242}, "of_which_Kumagai_Oba_correction_eV": 0, "nearest_atoms": ["Zn 0.00 0.68 1.86", "Zn 1.43 -1.75 1.88", "Zn -1.43 -1.75 1.88", "Zn 0.00 -0.72 -0.72", "Zn -1.45 1.75 -0.73", "Zn 1.45 1.76 -0.73", "Zn 0.00 0.94 -3.12"]}], "search": {"charges_tried": [-2, -1, 0, 1, 2, 3, 4], "r2SCAN_relaxations_in_the_small_cell": 319, "r2SCAN_relaxations_in_the_main_cell": 37, "HSE06_relaxations": 15}, "host_crystal": {"lattice": "relaxed in r²SCAN", "primitive_cell_Å": ["3.2351 0.0000 0.0000", "-1.6176 2.8017 0.0000", "0.0000 0.0000 5.2112"], "atoms_Å": ["Zn 0.0000 1.8678 5.2096", "Zn 1.6176 0.9339 2.6040", "O 0.0000 1.8678 1.9767", "O 1.6176 0.9339 4.5823"], "static_permittivity_in_r2SCAN_xx_yy_zz": [8.8, 8.8, 9.7], "supercells": {"small": {"atoms": 72, "nearest_image_Å": 10}, "main": {"atoms": 140, "nearest_image_Å": 12.4, "matrix": [[2, 4, -1], [1, -3, -1], [-4, -3, -1]], "k_point": [0.23, -0.23, 0.25]}, "large": {"atoms": 280, "nearest_image_Å": 16}}}, "notes_on_the_results": {"notes_with_values_in_HSE06_unless_they_name_another_method": ["v_O–v_O(+4) fits a point charge poorly, so its correction may be off by 0.2 eV, by a rough estimate."]}, "run_times": ["search of many r²SCAN relaxations, four at a time, in the small cell, 10 runs (70 to 71 atoms): 297 to 931 s each on 16 vCPUs (AMD EPYC).", "r²SCAN relaxation, in the main cell, 38 runs: 40 to 223 s each on 8 vCPUs (AMD EPYC).", "HSE06 band edges, in the primitive cell (4 atoms): 8 s on 32 vCPUs (AMD EPYC).", "r²SCAN band edges, in the primitive cell, 2 runs (4 atoms): 5 to 10 s each on 32 vCPUs (AMD EPYC).", "HSE06 relaxation, in the main cell, 16 runs: 5 to 12 s each on one H100.", "r²SCAN relaxation, in the large cell: 57 s on 32 vCPUs (AMD EPYC).", "r²SCAN relaxation, in the large cell, 3 runs: 5 s each on one H100.", "PBE0 relaxation, in the main cell, 4 runs: 5 s each on one H100.", "PBE0 band edges, in the primitive cell (4 atoms): 7 s on 32 vCPUs (AMD EPYC)."]}